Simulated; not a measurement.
{"formula": "Mg2Pt3O8", "space_group": "R-3m", "property": "infrared spectrum", "method": {"name": "r²SCAN, from the harmonic vibrations at Γ and the Born charges", "program": "dft", "known_error": "In our tests of r²SCAN on 200 measured infrared and Raman lines of 41 crystals, half of the frequencies were within 1.6% and nine in ten within 7%, soft ones worst, but no intensity was compared with a measurement."}, "notes": ["By symmetry, the optical modes are 4A1g + 5Eg, seen in Raman spectra alone; 5A2u + 7Eu, seen in infrared spectra alone; and 2A1u + A2g, seen in neither.", "Only a few kinds of bond are examined in naming a mode's motion, so it may also stretch others.", "The lines are at their harmonic, transverse frequencies. Stability away from Γ wasn't calculated. Intensities are areas, averaged over directions and for a mole of the formula as it's written. A relative one has the largest as 100, and is null where symmetry forbids the line. Brackets give the direction of the field that is absorbed. Only the main shares of the kinetic energy are given.", "The values leave out spin–orbit coupling.", "The remaining notes are on the crystal's structure and ground state.", "In our tests on compounds of Rh, Ir, Pd, Pt or Au with oxygen or a halogen, the gap in r²SCAN was typically 30 to 50% narrower than HSE06's, which may itself be too wide."], "structure": {"cell": {"a": 6.018, "c": 14.593}, "sites": [["Mg", "6c", 0, 0, 0.353], ["Pt", "9d", 0.5, 0, 0.5], ["O", "6c", 0, 0, 0.0983], ["O", "18h", 0.1521, 0.8479, 0.2457]], "relaxed_in": "r²SCAN", "starting_structure": "a calculated one, made by putting other elements into a structure from the Materials Project or the Crystallography Open Database and relaxing it with the learned potential PET-OMat"}, "values": {"infrared_active_lines": 12, "strongest_line_cm-1": 579, "its_intensity_km_per_mol": 2660, "total_intensity_km_per_mol": 6937, "highest_polar_longitudinal_frequency_cm-1": 675, "lines": [{"frequency_cm-1": 137, "symmetry": "A1u", "relative_intensity": null, "raman_active": false, "kinetic_energy": "Pt 90%"}, {"frequency_cm-1": 155, "symmetry": "Eu (⊥ c)", "relative_intensity": 1, "raman_active": false, "kinetic_energy": "Pt 82%"}, {"frequency_cm-1": 222, "symmetry": "Eu (⊥ c)", "relative_intensity": 3, "raman_active": false, "kinetic_energy": "Mg 50%, Pt 44%"}, {"frequency_cm-1": 240, "symmetry": "Eg", "relative_intensity": null, "raman_active": true, "kinetic_energy": "O 90%", "motion": "stretches Mg–O"}, {"frequency_cm-1": 244, "symmetry": "A1g", "relative_intensity": null, "raman_active": true, "kinetic_energy": "Mg 100%", "motion": "stretches Mg–O"}, {"frequency_cm-1": 256, "symmetry": "A2u (∥ c)", "relative_intensity": 24, "raman_active": false, "kinetic_energy": "Mg 72%, Pt 26%", "motion": "stretches Mg–O"}, {"frequency_cm-1": 260, "symmetry": "Eu (⊥ c)", "relative_intensity": 7, "raman_active": false, "kinetic_energy": "Pt 65%, Mg 33%"}, {"frequency_cm-1": 297, "symmetry": "Eg", "relative_intensity": null, "raman_active": true, "kinetic_energy": "Mg 89%", "motion": "stretches Mg–O"}, {"frequency_cm-1": 314, "symmetry": "A2u (∥ c)", "relative_intensity": 9, "raman_active": false, "kinetic_energy": "Pt 69%, Mg 21%"}, {"frequency_cm-1": 380, "symmetry": "Eu (⊥ c)", "relative_intensity": 3, "raman_active": false, "kinetic_energy": "O 93%", "motion": "stretches Mg–O"}, {"frequency_cm-1": 412, "symmetry": "A1g", "relative_intensity": null, "raman_active": true, "kinetic_energy": "O 100%", "motion": "stretches Mg–O"}, {"frequency_cm-1": 456, "symmetry": "A2u (∥ c)", "relative_intensity": 4, "raman_active": false, "kinetic_energy": "O 85%", "motion": "stretches Mg–O"}, {"frequency_cm-1": 508, "symmetry": "A1g", "relative_intensity": null, "raman_active": true, "kinetic_energy": "O 100%", "motion": "stretches Pt–O"}, {"frequency_cm-1": 514, "symmetry": "A1u", "relative_intensity": null, "raman_active": false, "kinetic_energy": "O 90%", "motion": "stretches Pt–O"}, {"frequency_cm-1": 534, "symmetry": "Eu (⊥ c)", "relative_intensity": 62, "raman_active": false, "kinetic_energy": "O 92%", "motion": "stretches Pt–O"}, {"frequency_cm-1": 544, "symmetry": "A2g", "relative_intensity": null, "raman_active": false, "kinetic_energy": "O 100%", "motion": "stretches Pt–O"}, {"frequency_cm-1": 546, "symmetry": "Eg", "relative_intensity": null, "raman_active": true, "kinetic_energy": "O 100%", "motion": "stretches Pt–O"}, {"frequency_cm-1": 556, "symmetry": "Eu (⊥ c)", "relative_intensity": 20, "raman_active": false, "kinetic_energy": "O 89%", "motion": "stretches Pt–O and Mg–O"}, {"frequency_cm-1": 573, "symmetry": "A2u (∥ c)", "relative_intensity": 23, "raman_active": false, "kinetic_energy": "O 95%", "motion": "stretches Pt–O"}, {"frequency_cm-1": 579, "symmetry": "Eu (⊥ c)", "relative_intensity": 100, "raman_active": false, "kinetic_energy": "O 90%", "motion": "stretches Pt–O"}, {"frequency_cm-1": 584, "symmetry": "Eg", "relative_intensity": null, "raman_active": true, "kinetic_energy": "O 100%", "motion": "stretches Pt–O"}, {"frequency_cm-1": 600, "symmetry": "A2u (∥ c)", "relative_intensity": 5, "raman_active": false, "kinetic_energy": "O 91%", "motion": "stretches Pt–O"}, {"frequency_cm-1": 609, "symmetry": "Eg", "relative_intensity": null, "raman_active": true, "kinetic_energy": "O 100%", "motion": "stretches Pt–O"}, {"frequency_cm-1": 630, "symmetry": "A1g", "relative_intensity": null, "raman_active": true, "kinetic_energy": "O 100%", "motion": "stretches Pt–O and Mg–O"}]}, "ground_state": {"method": "r²SCAN", "program": "dft", "energy_above_hull_meV_per_atom": 27, "magnetic_order": "none"}, "notes_on_the_results": {"notes": ["The Born charges, as means over directions and each element's atoms, are 2.31 for Mg, 3.01 for Pt and −1.71 for O. A line's dipole needn't follow from the mean Born charges, since their principal values run from 1.95 to 3.03 for Mg, from 1.15 to 5.09 for Pt and from −2.47 to −0.56 for O."]}, "run_times": {"this_property": ["r²SCAN DFPT Γ-point phonons, permittivity and Born charges with their ground state (13 atoms, 98 k-points, further k-points of its own for the field's response): 28 s on 16 vCPUs (Intel Xeon)."]}}